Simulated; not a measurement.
{"formula": "PdPtAuTe4", "space_group": "Imma", "property": "band gap", "method": {"name": "HSE06, without phonons or spin–orbit coupling, but for the values that name the coupling", "program": "dft", "known_error": "In our tests HSE06 closed several narrow gaps, of up to 0.3 eV, and an optical one of 0.75 eV. A zero can also be false where the real crystal has a lower symmetry."}, "notes": ["The calculation keeps the crystal's symmetry, so it could miss a gap that needs orbitals or charges to order, or atoms to pair."], "structure": {"cell": {"a": 7.933, "b": 8.066, "c": 11.467}, "sites": [["Pd", "4c", 0.25, 0.25, 0.25], ["Pt", "4a", 0, 0, 0], ["Au", "4e", 0, 0.25, 0.6312], ["Te", "8h", 0, 0.024, 0.2346], ["Te", "8i", 0.226, 0.25, 0.0132]], "relaxed_in": "r²SCAN+rVV10", "starting_structure": "a calculated one from the Alexandria database"}, "values": {"band_gap_eV": 0.0, "band_gap_with_spin_orbit_eV": 0.0}, "ground_state": {"method": "r²SCAN+rVV10", "program": "dft", "energy_above_hull_meV_per_atom": 67, "band_gap_eV": 0.0, "band_gap_with_spin_orbit_eV": 0.0, "magnetic_order": "none"}, "notes_on_the_results": {"notes": ["When HSE06 is made self-consistent with spin–orbit coupling, there is still no gap."]}, "run_times": {"this_property": ["HSE06 single point with band energies (14 atoms, 48 k-points, bands at 4 k-points): 50 s on 16 vCPUs (AMD EPYC).", "HSE06 single point (14 atoms, 48 k-points): 30 s on 16 vCPUs (AMD EPYC).", "r²SCAN+SOC single point with band energies (14 atoms, 72 k-points, with a search for the band edges over many further k-points): 20 s on 16 vCPUs (AMD EPYC).", "HSE06+SOC single point with band energies (14 atoms, 48 k-points, bands at 2 k-points): 13 min on 16 vCPUs (Intel Xeon).", "r²SCAN single point (14 atoms, 3×3×3 k-mesh): 17 s on 4 vCPUs (Intel Xeon).", "r²SCAN single point (14 atoms, 288 k-points): 26 s on 16 vCPUs (Intel Xeon).", "r²SCAN single point with band energies (14 atoms, 5×5×5 k-mesh, bands at 102 k-points): 20 s on 16 vCPUs (AMD EPYC).", "Together these used 4.2 vCPU-hours."]}}